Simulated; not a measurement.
{"material": "amorphous SiO₂/largely crystalline HfO₂ with an oxide layer of Tb, at 10.9×10¹⁴ cations/cm²", "family": "thinner and thicker dipole layers between amorphous silica and largely crystalline hafnia", "design": {"dopant": "Tb", "codopant": null, "share": 50, "cations": 12}, "added_cations_1e14_per_cm2": {"Tb": 10.88}, "method": "Learned potentials made this structure. NEP89 quenched the two films, and PET-MAD relaxed them, and then, with every mass set to 25 u, melted the middle of the stack at 5000 K, held it at 3200 K for 4.5 ps, cooled it to 1400 K in 9 ps and then to 100 K, and relaxed it. r²SCAN in our DFT code at 500 eV (PAW, Γ point, dipole correction) then relaxed it for up to 12 steps, towards 0.12 eV/Å. Atoms tagged 0 stayed where the potentials put them, and those tagged 2 moved as one body. The undoped stacks' and crystalline oxides' values were calculated beforehand in our DFT code, with the same PAW files. A threshold shift is the vacuum step of a blank, which is the same stack with a layer of HfO₂, less this stack's. The learned potential is poor for open 4f shells, so it melted Y in place of Tb, and only the DFT relaxation tells the two apart. There Tb is trivalent, with its 4f electrons held in the core, so their levels are left out of the gap. The blank's layer has as many cations as this one. What HSE06 adds to the blank is taken from a blank with eight. No cell was tested for whether bonds still join the silica to the hafnia.", "check_against_measurements": "At this dose the method failed its check. With La, Al and Y, mean shifts from the blank were 0.37 V off, where predicting no shift gives 0.29, though the three came out in the measured order. From the stack with no layer, which wasn't the check's zero, they were 0.20 V off. The measured values were interpolated or scaled from other doses, and the other elements and quantities are unchecked at this one. No measured shift was compared for Tb.", "limits": "There is no silicon channel, gate metal or fixed charge, and the layer was put at the interface by hand. The potentials have no explicit long-range electrostatics. PET-MAD's energies favour large dipoles more than r²SCAN's do, so it probably exaggerates differences between layers. The slab's free faces can set its gap. The melt's height is fixed by an assumed volume for each oxide, which the added thickness mostly repeats.", "note": "This is one small glass. Its step scatters from glass to glass by 0.6 to 1.2 V, depending on the layer, so only the mean of many is a prediction. A state's shares are as our DFT code divides it among the atoms, and another division would give other shares.", "caution": "Some of these results are doubtful; see the notes after them.", "zero_of_the_shifts": "The blank only adds HfO₂ to HfO₂, which should shift nothing, yet its vacuum step lies 0.41 ± 0.05 V from that of the stack with no layer, for an unknown cause. So the zero of these shifts is unsure by about that much, and those from the blank were mostly more negative than the measured ones.", "threshold_shift_of_all_cells_V": {"mean": -0.633, "standard_error": 0.089, "cells": 128, "mean_from_the_stack_with_no_layer": -0.223}, "r2SCAN": {"vacuum_step_hafnia_less_silica_eV": 0.373, "slab_gap_eV": 3.666, "highest_filled_state_shares": {"O": 0.95, "Si": 0.0, "Hf": 0.03, "Tb": 0.02}, "lowest_empty_state_shares": {"O": 0.63, "Si": 0.08, "Hf": 0.03, "Tb": 0.26}, "threshold_shift_V": -0.934, "largest_force_left_eV_per_angstrom": 0.058, "dopants": {"Tb": {"effective_coordination_number": 5.5, "oxygen_bond_angstrom": 2.286, "share_of_its_oxygens_on_Si": 0.5, "share_of_its_oxygens_on_Hf": 0.55}}, "Si_O_Si_bridges": 39, "oxygens_on_one_Si": 19, "O_O_bonds": 0}, "structure_from_the_learned_potentials": {"cell_angstrom": [10.5, 10.5, 31.0], "elements": "O O Si Si Si O O O Si O O Si O O Si O Si O Si Si O O O O O Si O Si O O O O Si O Si Si O O Si O O O O Si O O O O O O Si O O Si O O O O O O Si O Si O Si Si O O O Si Si O O O O O O O Hf O O Hf O Hf O Hf Hf O Hf O Hf Hf O O Hf O O O Hf O O O O O O Hf O O Hf O O Hf O O Hf O Hf O Hf O Hf Hf Hf O Hf O Hf O O O Hf O O O O O O O O O Hf O O Hf Tb O O O Tb O Tb O O O O O O Tb O O O Tb O Tb O Tb O Tb Tb O O Tb Tb Tb", "tags": "111000111001100110111010000111100000001000100111101011110011111010111000221111211121221112211211222122211221112111112111122122111212121122111112111111111111111111111111111111", "positions_angstrom": [[0.9, 8.614, 17.965], [9.944, 10.452, 11.419], [0.554, 6.615, 11.264], [5.177, 0.056, 7.125], [10.236, 8.836, 7.511], [8.065, 0.122, 8.824], [7.447, 4.081, 10.897], [2.587, 9.678, 10.243], [8.674, 9.794, 14.627], [1.141, 4.42, 7.905], [4.697, 5.555, 5.944], [10.445, 4.067, 12.621], [1.516, 1.074, 12.967], [2.021, 5.082, 5.54], [1.091, 3.98, 6.338], [5.44, 7.126, 14.12], [4.342, 0.488, 17.57], [6.965, 6.523, 7.088], [9.412, 9.195, 10.525], [4.815, 4.736, 9.74], [1.239, 6.391, 9.774], [5.476, 10.496, 8.688], [8.001, 6.517, 9.555], [4.266, 1.364, 6.726], [8.49, 2.088, 7.095], [3.159, 6.142, 6.07], [2.283, 10.496, 5.754], [6.718, 10.46, 9.857], [1.597, 0.124, 15.731], [1.099, 1.646, 10.485], [2.902, 7.652, 15.139], [9.384, 10.019, 6.715], [2.674, 8.983, 6.268], [4.204, 9.258, 6.846], [2.622, 1.268, 6.738], [8.585, 3.684, 6.752], [8.774, 4.814, 7.932], [2.877, 6.382, 7.657], [2.292, 0.758, 9.861], [6.706, 0.15, 6.519], [2.934, 7.616, 5.386], [1.292, 8.655, 7.1], [1.477, 6.923, 12.546], [8.154, 0.487, 7.246], [1.854, 2.555, 6.16], [9.938, 7.818, 11.205], [3.211, 4.749, 9.636], [7.722, 0.581, 15.004], [4.987, 3.411, 10.686], [9.471, 7.399, 7.318], [6.432, 2.837, 11.302], [7.084, 4.106, 6.161], [3.701, 5.224, 14.99], [0.307, 1.233, 11.865], [3.66, 9.523, 12.769], [7.734, 9.258, 10.685], [10.009, 3.853, 5.905], [5.543, 4.683, 8.308], [3.553, 9.614, 17.756], [5.597, 5.948, 10.528], [7.252, 5.712, 10.77], [7.858, 8.705, 13.746], [3.85, 10.033, 11.278], [2.164, 1.002, 8.298], [4.292, 6.761, 15.17], [2.068, 5.464, 8.721], [10.223, 5.178, 11.458], [3.596, 1.174, 10.894], [6.801, 1.425, 10.626], [8.352, 6.4, 7.95], [6.032, 5.204, 6.834], [10.206, 9.215, 9.092], [9.503, 3.264, 23.969], [1.997, 10.125, 23.35], [10.26, 1.777, 22.176], [10.16, 3.489, 19.819], [8.039, 0.121, 21.731], [9.755, 4.621, 13.987], [3.44, 8.525, 23.799], [5.171, 1.095, 18.902], [7.697, 4.494, 22.001], [7.376, 10.278, 17.144], [10.082, 8.608, 25.614], [5.971, 3.548, 22.549], [2.028, 1.53, 25.275], [3.209, 1.488, 23.612], [6.454, 6.714, 17.92], [5.082, 5.577, 22.621], [6.251, 3.01, 18.584], [4.257, 3.307, 23.765], [8.815, 1.346, 23.764], [0.79, 0.062, 21.595], [1.98, 6.354, 19.643], [6.939, 4.681, 24.51], [6.153, 10.444, 22.642], [10.467, 2.045, 17.394], [9.894, 6.958, 23.728], [7.341, 7.671, 25.54], [6.065, 6.545, 24.589], [2.534, 0.035, 20.093], [10.008, 10.1, 23.474], [1.633, 3.48, 23.476], [2.109, 8.576, 25.429], [6.93, 2.029, 23.312], [4.816, 6.874, 16.734], [0.754, 6.851, 25.189], [1.851, 6.74, 23.49], [6.11, 9.12, 21.03], [5.876, 7.203, 21.464], [2.541, 5.0, 21.753], [2.021, 4.956, 25.498], [3.604, 1.649, 20.302], [10.268, 7.297, 14.845], [0.136, 0.696, 19.822], [9.212, 1.796, 18.961], [6.962, 4.889, 18.664], [8.848, 5.168, 23.73], [3.243, 1.721, 17.457], [0.893, 3.417, 21.516], [5.465, 0.359, 16.4], [1.335, 6.973, 21.473], [3.152, 5.101, 23.79], [0.64, 3.313, 25.17], [7.566, 6.858, 20.3], [8.51, 8.468, 24.135], [10.024, 1.348, 25.457], [3.523, 3.56, 16.263], [10.289, 5.248, 21.729], [4.898, 6.565, 19.69], [7.508, 10.261, 24.133], [3.599, 5.024, 19.986], [10.044, 5.139, 25.51], [7.754, 2.866, 19.909], [5.525, 8.316, 23.352], [7.52, 6.961, 23.023], [3.134, 7.957, 21.862], [4.07, 6.692, 24.85], [4.436, 10.449, 24.037], [4.84, 1.426, 21.894], [0.137, 8.586, 21.18], [8.565, 4.906, 20.134], [2.242, 1.726, 21.87], [8.622, 10.368, 18.68], [0.816, 10.198, 25.063], [0.449, 1.754, 15.2], [6.828, 8.64, 18.181], [7.575, 1.848, 17.504], [9.666, 5.747, 18.642], [6.106, 2.059, 14.996], [1.228, 6.125, 16.821], [2.732, 7.495, 17.796], [2.26, 3.247, 19.875], [6.068, 2.663, 12.857], [7.763, 6.512, 16.408], [3.321, 4.671, 17.995], [8.804, 9.226, 16.171], [10.066, 10.325, 14.073], [3.294, 2.658, 12.632], [1.554, 3.946, 12.942], [5.019, 3.535, 20.354], [1.539, 3.621, 15.877], [9.912, 7.35, 17.089], [5.41, 9.701, 10.93], [8.372, 6.477, 14.297], [5.539, 3.37, 16.66], [6.204, 8.248, 12.45], [3.934, 2.359, 14.615], [1.448, 0.141, 18.041], [8.285, 9.053, 20.323], [7.486, 6.449, 12.176], [9.909, 2.532, 12.315], [0.913, 4.356, 18.094], [1.666, 9.256, 14.052], [1.389, 5.757, 14.626]]}, "structure_after_r2SCAN": {"cell_angstrom": [10.5, 10.5, 31.0], "elements": "O O Si Si Si O O O Si O O Si O O Si O Si O Si Si O O O O O Si O Si O O O O Si O Si Si O O Si O O O O Si O O O O O O Si O O Si O O O O O O Si O Si O Si Si O O O Si Si O O O O O O O Hf O O Hf O Hf O Hf Hf O Hf O Hf Hf O O Hf O O O Hf O O O O O O Hf O O Hf O O Hf O O Hf O Hf O Hf O Hf Hf Hf O Hf O Hf O O O Hf O O O O O O O O O Hf O O Hf Tb O O O Tb O Tb O O O O O O Tb O O O Tb O Tb O Tb O Tb Tb O O Tb Tb Tb", "tags": "111000111001100110111010000111100000001000100111101011110011111010111000221111211121221112211211222122211221112111112111122122111212121122111112111111111111111111111111111111", "positions_angstrom": [[1.043, 8.507, 17.936], [9.966, 10.431, 11.401], [0.586, 6.586, 11.229], [5.177, 0.056, 7.125], [10.236, 8.836, 7.511], [8.065, 0.122, 8.824], [7.466, 4.035, 10.8], [2.609, 9.618, 10.181], [8.783, 9.744, 14.498], [1.141, 4.42, 7.905], [4.697, 5.555, 5.944], [10.536, 4.03, 12.576], [1.614, 1.035, 12.913], [2.021, 5.082, 5.54], [1.091, 3.98, 6.338], [5.59, 7.02, 14.082], [4.462, 0.384, 17.448], [6.965, 6.523, 7.088], [9.434, 9.168, 10.533], [4.813, 4.722, 9.738], [1.225, 6.415, 9.717], [5.476, 10.496, 8.688], [7.994, 6.513, 9.541], [4.266, 1.364, 6.726], [8.49, 2.088, 7.095], [3.159, 6.142, 6.07], [2.283, 10.496, 5.754], [6.727, 10.423, 9.853], [1.711, -0.014, 15.658], [1.12, 1.591, 10.464], [3.049, 7.512, 15.078], [9.384, 10.019, 6.715], [2.674, 8.983, 6.268], [4.204, 9.258, 6.846], [2.622, 1.268, 6.738], [8.585, 3.684, 6.752], [8.774, 4.814, 7.932], [2.877, 6.382, 7.657], [2.314, 0.71, 9.852], [6.706, 0.15, 6.519], [2.934, 7.616, 5.386], [1.292, 8.655, 7.1], [1.564, 6.874, 12.463], [8.154, 0.487, 7.246], [1.854, 2.555, 6.16], [9.965, 7.786, 11.202], [3.21, 4.758, 9.639], [7.823, 0.508, 14.866], [4.997, 3.36, 10.616], [9.471, 7.399, 7.318], [6.447, 2.813, 11.247], [7.084, 4.106, 6.161], [3.852, 5.096, 14.874], [0.362, 1.184, 11.867], [3.701, 9.376, 12.69], [7.763, 9.226, 10.66], [10.009, 3.853, 5.905], [5.543, 4.683, 8.308], [3.682, 9.512, 17.644], [5.608, 5.911, 10.542], [7.272, 5.665, 10.742], [7.991, 8.657, 13.598], [3.876, 9.942, 11.222], [2.164, 1.002, 8.298], [4.44, 6.627, 15.113], [2.068, 5.464, 8.721], [10.287, 5.128, 11.399], [3.632, 1.092, 10.866], [6.808, 1.38, 10.632], [8.352, 6.4, 7.95], [6.032, 5.204, 6.834], [10.206, 9.215, 9.092], [9.654, 3.172, 23.84], [2.148, 10.033, 23.222], [10.413, 1.686, 22.056], [10.268, 3.38, 19.717], [8.205, 0.022, 21.61], [9.874, 4.618, 13.935], [3.59, 8.433, 23.67], [5.296, 0.982, 18.776], [7.846, 4.397, 21.867], [7.487, 10.168, 17.019], [10.232, 8.517, 25.485], [6.127, 3.459, 22.457], [2.179, 1.438, 25.147], [3.36, 1.396, 23.484], [6.604, 6.605, 17.862], [5.242, 5.493, 22.508], [6.389, 2.888, 18.492], [4.408, 3.215, 23.636], [8.965, 1.254, 23.636], [0.927, -0.038, 21.495], [2.084, 6.214, 19.532], [7.089, 4.589, 24.381], [6.307, 10.354, 22.517], [10.608, 1.943, 17.304], [10.045, 6.867, 23.599], [7.491, 7.58, 25.412], [6.216, 6.453, 24.46], [2.665, -0.057, 19.992], [10.159, 10.008, 23.345], [1.783, 3.389, 23.347], [2.26, 8.484, 25.3], [7.084, 1.933, 23.179], [4.964, 6.729, 16.667], [0.905, 6.759, 25.06], [2.002, 6.648, 23.362], [6.27, 9.037, 20.904], [5.985, 7.134, 21.339], [2.693, 4.9, 21.632], [2.171, 4.864, 25.37], [3.733, 1.556, 20.192], [10.472, 7.324, 14.744], [0.218, 0.555, 19.731], [9.337, 1.68, 18.851], [7.128, 4.752, 18.539], [8.998, 5.076, 23.601], [3.366, 1.625, 17.354], [1.028, 3.32, 21.403], [5.58, 0.27, 16.276], [1.467, 6.862, 21.362], [3.302, 5.009, 23.661], [0.79, 3.221, 25.041], [7.648, 6.748, 20.129], [8.661, 8.376, 24.007], [10.174, 1.256, 25.328], [3.642, 3.457, 16.194], [10.446, 5.162, 21.618], [5.008, 6.468, 19.549], [7.658, 10.17, 24.004], [3.722, 4.918, 19.871], [10.195, 5.047, 25.381], [7.87, 2.724, 19.812], [5.675, 8.224, 23.223], [7.668, 6.88, 22.879], [3.3, 7.846, 21.729], [4.22, 6.6, 24.722], [4.586, 10.357, 23.908], [4.984, 1.332, 21.768], [0.283, 8.48, 21.077], [8.676, 4.789, 20.013], [2.383, 1.645, 21.748], [8.753, 10.256, 18.524], [0.966, 10.106, 24.934], [0.602, 1.655, 15.124], [6.969, 8.536, 18.048], [7.698, 1.752, 17.368], [9.798, 5.671, 18.56], [6.251, 2.02, 14.941], [1.335, 6.057, 16.73], [2.892, 7.371, 17.73], [2.384, 3.15, 19.75], [6.082, 2.697, 12.802], [7.908, 6.417, 16.333], [3.413, 4.602, 17.875], [8.906, 9.132, 16.021], [10.18, 10.286, 13.971], [3.412, 2.618, 12.609], [1.648, 3.901, 12.851], [5.138, 3.428, 20.204], [1.666, 3.554, 15.777], [10.046, 7.292, 17.03], [5.441, 9.637, 10.875], [8.525, 6.473, 14.234], [5.653, 3.317, 16.593], [6.249, 8.176, 12.409], [4.051, 2.222, 14.573], [1.57, 0.043, 17.964], [8.473, 8.944, 20.208], [7.549, 6.368, 12.142], [9.976, 2.493, 12.325], [1.03, 4.262, 18.002], [1.71, 9.072, 14.007], [1.54, 5.671, 14.56]]}, "notes_on_the_results": {"known_limit": "Where our DFT code holds a lanthanide's 4f shell in the core, it uses pslibrary's PAW files with an added f projector. That projector was set by agreement with VASP, so a repeat in VASP isn't wholly independent. "}, "run_times": ["melt and quench of 2 cells with the learned potential PET-MAD, 64 runs (174 atoms): 2,714 to 5,619 s each on 4 vCPUs (AMD EPYC, Intel Xeon).", "r²SCAN relaxation in our DFT code, 128 runs (174 atoms): 144 to 793 s each on 16 vCPUs (AMD EPYC, Intel Xeon).", "HSE06 single point in our DFT code, 4 runs (174 atoms): 538 to 1,112 s each on 16 vCPUs (AMD EPYC, Intel Xeon)."]}